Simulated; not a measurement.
{"fragment": "C2H2", "formula": "C2H2", "face": "Ir(100)", "about": "Part of a network of reactions for the thermal atomic layer deposition of Ir on itself. The slab was cut from the crystal at rev-vdW-DF2's lattice (a = 3.859 Å), and is 7.7 Å thick, with its lowest 60% of atoms held. In rev-vdW-DF2 its surface energy is 22% above that of the lowest face that was tried, (111). In rev-vdW-DF2's tests of this slab with Cl, CO and an adatom, a finer k-mesh than the energies' moved an energy of adsorption by up to 0.009 eV (0.5%), a wider cell (where the site was the same) by 0.02 eV (0.9%), and more held layers by 0.06 eV (3.3%), where the percentages are of those energies' mean size. This face is as it was cut. A real clean Ir(100) takes on a denser, nearly hexagonal top layer, which many adsorbates undo, and which wasn't calculated.", "method": "Plane-wave PAW DFT. rev-vdW-DF2 made the structures and vibrations, from starts that learned potentials proposed, and r²SCAN+rVV10, optB88-vdW and RPBE are single points on those structures. optB88-vdW is close kin to rev-vdW-DF2, so their agreement shows little, and RPBE has no dispersion, so it binds large fragments too weakly. A star marks what is adsorbed. Each fragment is alone in its cell on a clean face, where a film that grows is crowded and rough. Energies are electronic, with no zero-point energy unless they say so. The slab is Ir80, with its lowest 48 atoms held, in a cell of 1.19 nm² by 22.5 Å, with a dipole correction. Its k-mesh is 2×2 shifted for structures and 3×3 shifted for energies, which are extrapolated from a Gaussian smearing of 0.2 eV. Each energy had a search for lower electronic states. rev-vdW-DF2's also tested for a magnet, and the other methods have spin only where it found one. Free molecules and solids were relaxed in rev-vdW-DF2 too, in cells and meshes of their own, and each method has one cutoff for them and the slab. Atoms count as bonded within 1.22 times the sum of their covalent radii plus 0.1 Å, and hollows of different stacking aren't told apart. Wavenumbers are with the slab held still, so by the reduced mass the stretch of a bond to one of its atoms is too low, by up to about half where that atom is much the lighter.", "search": "The learned potential PET-MAD relaxed 40 starts, which were made by docking it at random sites. It then tried 16 changes to the lowest. Another learned potential relaxed 96 more starts. DFT relaxed 2 of the proposed structures.", "known_errors": ["Against 9 binding energies of H, O and small molecules on Ru, Rh and Ir, derived from measurements, the mean absolute error was 0.33 eV (29% of the mean size) in rev-vdW-DF2, 0.49 (43%) in r²SCAN+rVV10, 0.33 (29%) in optB88-vdW and 0.29 (25%) in RPBE. In rev-vdW-DF2, all of them were too strong. RPBE's error is mostly that of NH₃ and two alkanes, which it binds too weakly or not at all. In rev-vdW-DF2, 7 differences between them of over 0.2 eV (0.61 on average) were 25% off, and 100% had the right sign. So rev-vdW-DF2 missed our pass mark (0.2 eV and 25%, with differences under 50% off and 85% right in sign). Trends between faces are barely tested. No measured case had a halogen, a precursor or a large ligand, or was on Mo or a compound.", "A random 75 early fragments were searched again, about three times as hard and from another seed. In rev-vdW-DF2 that found a state over 0.1 eV lower (3% of a mean formation energy) in 6 of them, by at most 0.8 eV. The larger ones among them had had about 50 to 65 starts on PET-MAD, where later ones have 112."], "adsorption_energy_eV": {"reaction": "C2H2(g) → C2H2*", "rev-vdW-DF2": -3.71, "r²SCAN+rVV10": -4.03, "optB88-vdW": -3.55, "RPBE": -2.96, "range": "1.07 eV, 30% of their mean size (0.48 eV without RPBE)", "signs": "agree"}, "formation_energy_eV": {"reaction": "2 CH4(g) → C2H2* + 3 H2(g)", "rev-vdW-DF2": 0.79, "r²SCAN+rVV10": 0.88, "optB88-vdW": 0.88, "RPBE": 1.58, "range": "0.79 eV, 77% of their mean size (0.09 eV without RPBE)", "signs": "agree"}, "desorption": {"about": "Whole, by detailed balance with an ideal gas, assuming that every collision sticks with no barrier, on 15 sites a nm². It may react sooner. The adsorbate's atoms vibrate harmonically on a rigid slab, with imaginary modes and those under 50 cm⁻¹ raised to that, which understates the entropy of what is loosely bound.", "°C": [200, 300, 400], "rev-vdW-DF2_zero_point_change_on_adsorbing_eV": 0.08, "free_energy_of_adsorption_at_10_Pa_eV": {"rev-vdW-DF2": [-2.44, -2.18, -1.92], "r²SCAN+rVV10": [-2.76, -2.5, -2.24], "optB88-vdW": [-2.28, -2.02, -1.76], "RPBE": [-1.69, -1.43, -1.17]}, "log10_rate_constant_per_s": {"rev-vdW-DF2": [-21.8, -15.0, -10.3], "r²SCAN+rVV10": [-25.2, -17.8, -12.7], "optB88-vdW": [-20.1, -13.6, -9.0], "RPBE": [-13.8, -8.4, -4.6], "range": [11.4, 9.4, 8.1], "range_without_RPBE": [5.1, 4.2, 3.7]}}, "in_rev-vdW-DF2": {"bonded": "C to 2 Ir (×2)", "bonds_to_the_slab_Å": {"C1–Ir(s)": [2.11, 2.11], "C3–Ir(s)": [2.11, 2.11]}, "own_bonds_Å": {"C1–H2": 1.1, "C1–C3": 1.44, "C3–H4": 1.1}, "bader_charge_e": -0.33, "bader_charges_e": {"C1": -0.24, "H2": 0.07, "C3": -0.24, "H4": 0.07}, "work_function_eV": {"clean": 5.81, "with_it": 5.46}, "d_band_centre_of_the_bonded_atoms_when_clean_eV": -2.02, "largest_move_of_a_slab_atom_Å": 0.06, "wavenumbers_cm-1": "266 329 337 493 599 717 813 974 1131 1139 2983 2999", "structure_Å": "C1 0.00 0.00 1.54; H2 0.00 0.56 2.48; C3 0.00 -1.44 1.54; H4 0.00 -2.00 2.48; Ir(s) -1.35 0.65 0.05; Ir(s) 1.35 0.65 0.05; Ir(s) -1.35 -2.09 0.05; Ir(s) 1.35 -2.09 0.05"}, "run_times": ["a search for a fragment's poses with the learned potential PET-MAD (84 atoms): 252 s on 16 vCPUs (Intel Xeon).", "relaxations with a learned potential, and not DFT (84 atoms): 10 s on one shared H100.", "rev-vdW-DF2 relaxation of a slab, 3 runs (80 to 84 atoms): 58 to 155 s each on 16 vCPUs (AMD EPYC, Intel Xeon).", "rev-vdW-DF2 single point on a slab, with a search for lower electronic states, 3 runs (80 to 84 atoms): 42 to 414 s each on 16 vCPUs (AMD EPYC).", "r²SCAN+rVV10 single point on a slab, with a search for lower electronic states, 2 runs (80 to 84 atoms): 184 to 206 s each on 16 vCPUs (AMD EPYC).", "optB88-vdW single point on a slab, with a search for lower electronic states, 2 runs (80 to 84 atoms): 99 to 101 s each on 16 vCPUs (Intel Xeon).", "RPBE single point on a slab, with a search for lower electronic states, 2 runs (80 to 84 atoms): 46 to 84 s each on 16 vCPUs (AMD EPYC, Intel Xeon).", "rev-vdW-DF2 force constants of an adsorbate by finite differences in the DFT code (84 atoms): 780 s on 16 vCPUs (Intel Xeon)."]}